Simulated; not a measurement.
{"formula": "CrSbO4", "space_group": "Cmmm", "property": "relaxed structure and formation energy", "method": {"name": "r²SCAN+U (U = 1 eV on Cr)", "program": "our DFT code", "known_error": "On oxides and halides with a U in our tests, it missed measured formation enthalpies by 0.03 eV per atom and volumes by 1% on average. Its competing phases and elements may have used one too. Put on one zero, their energies agreed within 0.13 meV per atom in nine of ten, but about one magnetic run in fifty ended in another state."}, "notes": ["A learned potential took the relaxation's first steps, and DFT finished it. No distortion of lower symmetry was looked for, except any that an order of spins or orbitals brings, so the crystal may be unstable against one.", "The values with spin–orbit coupling rest on a further run, with no atom moved and the spins started along c. All the others leave it out.", "The hull is built from a list of measured and predicted phases of these elements, in the same method. Most of those were relaxed by a learned potential and then loosely by DFT, which in a few left the potential's cell as it was.", "The energies of the metals with a U, and of O₂, F₂ and Cl₂, each have a shift that is fitted to measured formation enthalpies.", "A label such as O1 counts that element's sites, in the structure's order.", "The formation energy is relative to Cr's fitted energy, rhombohedral Sb and O₂'s fitted energy.", "The relaxed crystal is itself among the listed phases, one from the Materials Project.", "Its gap is called direct or indirect in the zone of the magnetic cell, which is twice as large as the crystal's primitive cell and folds its bands.", "In our tests on oxides, the gap in r²SCAN with a U missed measured ones by 0.5 eV on average, and was about as often too wide as too narrow.", "r²SCAN+U can choose the wrong magnetic order, or give one to a crystal that really has none."], "structure": {"cell": {"a": 6.391, "b": 6.563, "c": 3.09}, "sites": [["Cr", "2a", 0, 0, 0], ["Sb", "2c", 0.5, 0, 0.5], ["O", "4h", 0.1948, 0, 0.5], ["O", "4i", 0, 0.3049, 0]], "relaxed_in": "r²SCAN+U (U = 1 eV on Cr)", "before_relaxation": {"source": "a calculated one from the Materials Project", "space_group": "Cmmm", "cell": {"a": 6.397, "b": 6.555, "c": 3.083}, "sites": [["Cr", "2a", 0, 0, 0], ["Sb", "2c", 0.5, 0, 0.5], ["O", "4h", 0.1945, 0, 0.5], ["O", "4i", 0, 0.3046, 0]]}}, "values": {"formation_energy_eV_per_atom": -1.987, "energy_above_hull_meV_per_atom": 10, "band_gap_eV": 1.63, "gap_is_direct": false, "least_direct_gap_eV": 1.71, "density_g_per_cm3": 6.09, "volume_Å3_per_atom": 10.8, "magnetic_order": "antiferromagnetic", "kind_of_order_is_decided_in_this_method": true, "net_moment_μB_per_formula_unit": 0.0, "formation_energy_with_spin_orbit_eV_per_atom": -1.98, "band_gap_with_spin_orbit_eV": 1.63, "dimensions_of_bonding": 3, "is_polar": false, "nearest_neighbours_Å": {"Sb–O": 1.95, "Cr–O": 1.98}, "neighbours": {"Cr": "6 O (4 at 1.98 and 2 at 2.00 Å) [CrO₆ octahedron, angles 78 to 102°]", "Sb": "6 O (2 at 1.95 and 4 at 2.01 Å) [SbO₆ octahedron, angles 79 to 101°]", "O1": "1 Sb at 1.95 Å and 2 Cr at 1.98 Å", "O2": "1 Cr at 2.00 Å and 2 Sb at 2.01 Å"}, "shortest_distances_of_other_pairs_Å": {"Cr–Cr": 3.09, "Sb–Sb": 3.09, "Cr–Sb": 3.55}, "lowest_mixture_of_other_formulas": [{"formula": "Sb2O5", "space_group": "C2/c", "share_of_atoms": 0.583, "formation_energy_eV_per_atom": -1.521}, {"formula": "Cr2O3", "space_group": "R-3c", "share_of_atoms": 0.417, "formation_energy_eV_per_atom": -2.375, "structure_is_from": "the Materials Project"}], "energy_above_that_mixture_meV_per_atom": -110}, "repeats": [{"of": "relaxation and ground state", "report": ["VASP relaxed CrSbO₄ again in r²SCAN+U, from our DFT code's structure but with its own starting spins, with VASP's own PAW files. Our DFT code's values are in brackets.", "It has space group Cmmm, with a = 6.398 Å (6.391 Å), b = 6.572 Å (6.563 Å), c = 3.092 Å (3.090 Å), and no atom shifted by more than 0.002 Å within the cell.", "Formation energy: −1.972 eV per atom (−1.987).", "Volume: 10.83 Å³ per atom (10.80).", "Gap: 1.24 eV (1.63).", "Net moment: 3.00 μB per formula unit (0.00).", "Largest site moment: 2.45 μB (2.44).", "VASP's U acts within its atomic spheres, on other orbitals than our DFT code's, so the codes differ more than they would without a U. VASP's fitted energies for Cr and O were matched to our DFT code's results, so the formation energies agree partly by construction.", "Magnetism: undecided, since the lowest states are too close to rank with confidence. One has opposed spins and no net moment, and the results here are for another, which is ferromagnetic, with a net moment of 3.00 μB per formula unit (μ₀M = 0.538 T). The moments within atomic spheres, whose radii are about 0.4 of each atom's shortest bond and so grow with it, are Cr 2.45 μB.", "This is the lowest state found from nine collinear starts. On the structure relaxed from parallel spins, rougher runs with fewer k-points give the states these energies in meV per Cr, by the share of Cr–Cr pairs that are opposed: all at 3.09 Å and all at 4.59 Å, −4.8; all at 3.09 Å and half at 4.59 Å, −4.7; none at 3.09 Å and half at 4.59 Å, −4.5; half at 3.09 Å and all at 4.59 Å, −4.3; parallel, 0. With each relaxed and with the full k-points, the best other state lies 0.1 meV per Cr higher. The gap depends on the order: in r²SCAN+U and on the same k-points, the other state, with opposed spins and no net moment, has a gap that is 0.67 eV wider. The list leaves out further states, from −2.5 up."], "run_times": {"this_calculation": ["The learned potential PET-OMat, finite-difference Hessian to precondition DFT's relaxation, 3 runs: from 11 s (6 atoms) to 13 s (12 atoms) on 4 vCPUs (AMD EPYC), summing to 36 s."]}}], "notes_on_the_results": {"notes": ["The crystal lies 10 meV per atom above another structure of this formula, one built by analogy with a form of VSbO₄, in space group I4_1md. That structure has a formation energy of −1.996 eV per atom and 10.8 Å³ per atom, and is listed with 12 atoms in its primitive cell. On its own mesh of k-points, that structure's gap is 1.6 eV in r²SCAN+U (a full calculation may find another magnetic order, and a gap that differs by about 1 eV).", "Occupations of the d shells' natural orbitals, out of 1 for each spin, with U = 1 eV on Cr: Cr, majority 0.98 × 3, 0.30, 0.28 and minority 0.24, 0.22, 0.09 × 2, 0.06."]}, "run_times": {"relaxation_and_ground_state": ["Our DFT code, r²SCAN+U single point, 12 runs: from 5 s (6 atoms, 128 k-points, light settings) to 54 s (12 atoms, 288 k-points, spin-polarised) on 4 vCPUs, summing to 2.6 min.", "Our DFT code, r²SCAN+U relaxation (6 atoms, 128 k-points, spin-polarised, 6 steps): 10 s on 4 vCPUs (Intel Xeon 6975P-C).", "Our DFT code, r²SCAN+U single point with band energies, 4 runs (12 atoms, spin-polarised): from 11 s (60 k-points, bands at 12 k-points) to 57 s (288 k-points, bands at 29 k-points) on 4 vCPUs, summing to 1.9 min.", "Our DFT code, r²SCAN+U+SOC single point with band energies (12 atoms, 60 k-points, bands at 12 k-points): 87 s on 4 vCPUs (Intel Xeon 6975P-C).", "Together these used 24 vCPU-minutes."]}}